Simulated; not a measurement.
{"formula": "YNi2B2C", "space_group": "I4/mmm", "property": "the elastic constants, and the bulk, shear and Young's moduli", "method": {"name": "small strains, starting from the crystal as relaxed in revTPSS", "program": "VASP 6.6.1", "run_in": "revTPSS", "as_run": ["VASP strained the relaxed crystal, in revTPSS."], "in_general": "The cell is strained slightly along each independent direction, its atoms are relaxed, and the elastic constants are read from the stresses, in the ground state's own method and magnetic order. The moduli are Hill's means for a dense polycrystal at 0 K. They say how a perfect crystal gives at first, and nothing of when it yields or breaks. Our DFT code, VASP or ABINIT gives the forces and stresses, and our own scripts fit the constants to them. Outside our DFT code they also relax the atoms, and they correct VASP's stress for its cutoff."}, "notes": ["VASP strained the relaxed crystal, in revTPSS."], "values": {"bulk_modulus_in_GPa": 198, "shear_modulus_in_GPa": 81, "Young's_modulus_in_GPa": 213}, "structure": {"cell": {"a": 3.51, "c": 10.343}, "sites": [["Y", "2a", 0, 0, 0], ["Ni", "4d", 0, 0.5, 0.25], ["B", "4e", 0, 0, 0.3562], ["C", "2b", 0, 0, 0.5]], "relaxed_in": "revTPSS", "starting_structure": "a calculated one from the Materials Project"}, "notes_on_the_results": {"notes": ["Elastic constants in GPa (atoms relaxed under strains of about 2%, x along a and y in the plane of a and b): C₁₁ = 299, C₁₂ = 151, C₁₃ = 149, C₃₃ = 286, C₄₄ = 66.3, C₆₆ = 144.", "A polycrystal, by Hill's mean: bulk modulus 198 GPa, shear modulus 80.7 GPa, Young's modulus 213 GPa, Poisson's ratio 0.32."]}, "run_times": {"this_calculation": ["The learned potential PET-OMat, finite-difference Hessian to precondition DFT's relaxation, 4 runs (6 atoms): 7 to 8 s each on 4 vCPUs (Intel Xeon), summing to 30 s.", "VASP, revTPSS relaxation in a fixed cell for the elastic constants, 4 runs (6 atoms, 19×19×19 k-mesh): from 17 min (3 steps) to 70 min (7 steps) on 32 vCPUs, summing to 2.7 h.", "Together these used 86 vCPU-hours."]}}